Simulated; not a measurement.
{"formula": "KCe(CO3)2", "space_group": "C2/c", "property": "Bader charges", "method": {"name": "r²SCAN+U (U = 1 eV on Ce), with Bader's analysis of the density", "program": "our DFT code", "known_error": "In our tests on over 100 crystals, our DFT code's and VASP's mean charges of an element differed by 0.01 e in the median, and by about 0.3 e at most, in perchlorates, where our DFT code's match a calculation with all the electrons."}, "notes": ["A Bader charge is not an oxidation state: in a salt it's usually smaller, and in an alloy it also counts how the atoms share the space.", "Our own script averages the atoms' charges, and gives any maximum of the density on a bond between two like atoms of a non-metal or metalloid to those atoms.", "The remaining notes are on the crystal's structure and ground state.", "In our tests on UO₂, CeO₂ and CeF₃, the gap in r²SCAN+U was about 1 to 3 eV too narrow (against the measured gaps in Chen and Kaltsoyannis, J. Phys. Chem. C 126, 11426, 2022; Lukens et al., Chemical Science, 2023; and Itoh et al., Journal of Luminescence, 2009).", "r²SCAN+U can choose the wrong magnetic order, or give one to a crystal that really has none."], "caution": "The crystal's structure or ground state is in some doubt; see the notes after the results.", "structure": {"cell": {"a": 8.666, "b": 9.926, "c": 7.073, "beta": 111.35}, "sites": [["K", "4e", 0, 0.1309, 0.25], ["Ce", "4e", 0, 0.6044, 0.25], ["C", "8f", 0.2369, 0.3827, 0.2695], ["O", "8f", 0.0946, 0.3855, 0.1187], ["O", "8f", 0.1717, 0.2215, 0.6994], ["O", "8f", 0.2234, 0.0145, 0.6138]], "relaxed_in": "r²SCAN+U (U = 1 eV on Ce)", "starting_structure": "a calculated one from the Alexandria database"}, "values": {"mean_charges_e": {"K": 0.89, "Ce": 2.29, "C": 2.36, "O": -1.32}, "mean_basin_volumes_Å3": {"K": 19.8, "Ce": 17.7, "C": 3.2, "O": 16.3}}, "ground_state": {"method": "r²SCAN+U", "program": "our DFT code", "energy_above_hull_meV_per_atom": 0, "magnetic_order": "ferromagnetic", "kind_of_order_is_decided_in_this_method": false}, "notes_on_the_results": {"notes": ["The remaining notes are on the crystal's structure and ground state.", "The magnetic order is undecided, since the lowest states are too close to rank with confidence.", "The gap depends on the order: in r²SCAN+U and on the same k-points, another state, with opposed spins and no net moment, has a gap that is 0.05 eV wider."]}, "run_times": {"this_property": ["Our DFT code, r²SCAN+U single point with Bader charges (20 atoms, 160 k-points, spin-polarised): 57 s on 16 vCPUs (Intel Xeon)."]}}